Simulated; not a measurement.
{"material": "amorphous SiO₂/largely crystalline HfO₂ with an oxide layer of 50% Al and 50% Ra", "family": "dipole layers between amorphous silica and largely crystalline hafnia", "design": {"dopant": "Ra", "codopant": "Al", "share": 50}, "added_cations_1e14_per_cm2": {"Al": 3.63, "Ra": 3.63}, "method": "Learned potentials made this structure. NEP89 quenched the two films, and PET-MAD relaxed them, and then, with every mass set to 25 u, melted the middle of the stack at 5000 K, held it at 3200 K for 4.5 ps, cooled it to 1400 K in 9 ps and then to 100 K, and relaxed it. r²SCAN at 500 eV (PAW, Γ point, dipole correction) then relaxed it for up to 12 steps, towards 0.12 eV/Å. Atoms tagged 0 stayed where the potentials put them, and those tagged 2 moved as one body. The undoped stacks' and crystalline oxides' values were calculated beforehand in the DFT code, with the same PAW files. A threshold shift is the vacuum step of a blank, which is the same stack with a layer of HfO₂, less this stack's.", "check_against_measurements": "This method missed its check: for six elements, differences between mean shifts were 0.32 V off, where 0.25 was allowed and predicting no change gives 0.44. That supports a large change's direction, and not its size. The other quantities are unchecked. Measured with Al alone, in other stacks: +40 mV for each 10¹⁴/cm² (Suarez-Segovia et al., IEEE Electron Device Letters), and +0.12 V for 0.56 nm of its oxide (Zheng et al., IEEE Transactions on Electron Devices, 2022). No measured shift was compared for Ra.", "limits": "There is no silicon channel, gate metal or fixed charge, and the layer was put at the interface by hand. The potentials have no explicit long-range electrostatics. PET-MAD's energies favour large dipoles more than r²SCAN's do, so it probably exaggerates differences between layers. The slab's free faces can set its gap. The melt's height is fixed by an assumed volume for each oxide, which the added thickness mostly repeats.", "note": "This is one small glass. Its step scatters from glass to glass by 0.6 to 1.2 V, depending on the layer, so only the mean of many is a prediction. A state's shares are as the DFT code divides it among the atoms, and another division would give other shares.", "zero_of_the_shifts": "The blank only adds HfO₂ to HfO₂, which should shift nothing, yet its vacuum step lies 0.26 ± 0.05 V from that of the stack with no layer, for an unknown cause. So the zero of these shifts is unsure by about that much, and those from the blank were mostly more negative than the measured ones.", "threshold_shift_of_all_cells_V": {"mean": -0.494, "standard_error": 0.077, "cells": 127, "mean_from_the_stack_with_no_layer": -0.227}, "r2SCAN": {"vacuum_step_hafnia_less_silica_eV": -1.59, "slab_gap_eV": 3.654, "highest_filled_state_shares": {"O": 0.91, "Si": 0.0, "Hf": 0.0, "Al": 0.03, "Ra": 0.06}, "lowest_empty_state_shares": {"O": 0.39, "Si": 0.0, "Hf": 0.6, "Al": 0.0, "Ra": 0.01}, "threshold_shift_V": -0.086, "largest_force_left_eV_per_angstrom": 0.061, "dopants": {"Al": {"effective_coordination_number": 3.92, "oxygen_bond_angstrom": 1.759, "share_of_its_oxygens_on_Si": 0.36, "share_of_its_oxygens_on_Hf": 0.43}, "Ra": {"effective_coordination_number": 6.02, "oxygen_bond_angstrom": 2.778, "share_of_its_oxygens_on_Si": 0.29, "share_of_its_oxygens_on_Hf": 0.57}}, "Si_O_Si_bridges": 45, "oxygens_on_one_Si": 6, "O_O_bonds": 0}, "structure_from_the_learned_potentials": {"cell_angstrom": [10.5, 10.5, 29.0], "elements": "O O O O Si O O Si Si Si O O Si O O O O Si Si O O O O O Si Si O Si O O O O O Si Si Si O Si Si Si Si O O O O O O Si O O O O O O O O O O Si Si Si O O Si O O Si O O O Si O O O Hf O O Hf O O O Hf O O Hf O Hf Hf O O O O Hf Hf Hf O O O Hf Hf O O O O O O O Hf Hf Hf Hf O O Hf Hf O O O O Hf O O Hf Hf O Hf O Hf O O O Hf O O O O O O Hf O O O O O O O Al O O O O Al Ra O Al Ra Ra O Ra O Al O", "tags": "010010111110011101101110100110101000000001110010011010100001000001101110212112121222212221121112211222222211111112221111121121121212121222221211111111111111111111", "positions_angstrom": [[6.782, 2.084, 7.296], [8.445, 8.611, 10.625], [2.41, 1.189, 8.094], [6.141, 0.869, 5.056], [2.139, 4.882, 11.992], [6.708, 7.78, 6.325], [5.507, 7.466, 11.542], [10.265, 2.15, 10.706], [0.082, 5.037, 9.604], [5.646, 8.516, 12.731], [0.018, 2.68, 14.927], [4.824, 8.987, 5.177], [7.979, 6.825, 6.743], [5.516, 2.202, 11.853], [4.742, 6.167, 9.568], [1.484, 5.005, 10.483], [10.348, 5.186, 7.978], [2.296, 0.569, 9.583], [8.54, 7.279, 9.676], [9.706, 1.882, 7.699], [1.19, 1.548, 10.3], [7.806, 9.758, 18.134], [9.856, 6.414, 10.166], [5.014, 4.557, 7.493], [6.111, 0.8, 11.282], [10.426, 5.354, 6.363], [1.465, 5.712, 5.911], [10.224, 3.388, 13.474], [2.007, 9.486, 9.204], [2.702, 5.34, 8.189], [9.914, 3.631, 10.11], [10.083, 3.88, 5.806], [10.144, 2.189, 12.338], [9.359, 0.531, 8.533], [7.016, 2.098, 5.683], [4.957, 0.007, 5.785], [5.346, 5.989, 5.235], [6.513, 0.741, 8.153], [1.21, 9.049, 7.817], [5.143, 7.518, 5.844], [9.977, 2.309, 6.152], [7.328, 6.288, 10.084], [7.568, 0.4, 11.846], [0.984, 4.341, 13.014], [9.336, 6.486, 5.867], [7.905, 10.429, 8.172], [3.472, 0.689, 10.656], [2.366, 6.455, 7.062], [0.948, 1.643, 5.817], [5.255, 10.016, 12.004], [6.075, 0.927, 9.692], [7.331, 5.355, 6.932], [2.571, 6.327, 12.494], [8.602, 1.874, 5.343], [4.253, 3.592, 9.77], [1.222, 7.476, 7.607], [6.362, 3.542, 5.283], [3.753, 7.246, 6.708], [2.174, 0.802, 6.497], [5.863, 6.159, 10.72], [5.979, 4.816, 6.213], [10.334, 9.829, 8.092], [5.356, 10.391, 7.382], [4.13, 4.898, 8.81], [1.809, 9.721, 6.469], [3.344, 3.798, 12.138], [4.722, 3.534, 11.336], [3.577, 0.885, 5.677], [9.276, 1.035, 10.066], [5.759, 4.779, 11.578], [8.314, 9.458, 12.059], [8.545, 7.534, 8.063], [7.638, 5.645, 22.117], [7.574, 4.428, 18.137], [2.386, 6.764, 22.414], [2.344, 7.53, 20.118], [8.952, 4.336, 13.554], [9.388, 1.512, 22.415], [9.395, 6.984, 20.297], [7.636, 8.171, 21.925], [9.329, 9.554, 20.123], [4.136, 4.18, 23.514], [4.128, 2.924, 21.931], [5.886, 8.136, 23.877], [2.386, 1.515, 22.415], [9.854, 4.794, 16.659], [5.888, 6.762, 22.409], [4.135, 9.429, 23.512], [2.389, 5.33, 23.944], [0.774, 10.082, 18.528], [3.647, 10.001, 18.859], [0.633, 8.17, 21.928], [7.639, 8.328, 19.741], [2.378, 0.84, 18.274], [4.331, 3.118, 19.889], [5.889, 5.328, 23.937], [0.634, 2.921, 21.932], [5.958, 9.506, 19.811], [5.993, 0.403, 18.304], [5.887, 1.513, 22.414], [9.387, 2.885, 23.885], [2.384, 8.137, 23.883], [5.886, 0.077, 23.94], [2.387, 0.079, 23.941], [4.136, 0.398, 22.121], [7.636, 2.92, 21.929], [5.909, 6.997, 20.306], [9.376, 5.669, 18.457], [7.592, 3.133, 19.751], [0.497, 3.254, 19.805], [4.263, 8.289, 19.777], [4.569, 7.278, 18.135], [9.666, 9.45, 12.854], [0.636, 9.426, 23.512], [7.637, 9.425, 23.51], [9.387, 0.075, 23.942], [5.959, 4.322, 20.07], [0.032, 7.376, 18.077], [3.889, 4.586, 18.642], [9.339, 0.448, 18.687], [9.247, 4.275, 20.027], [7.637, 0.396, 22.123], [4.006, 3.608, 16.74], [5.886, 5.728, 18.493], [9.386, 8.134, 23.88], [0.46, 8.286, 19.765], [0.885, 4.862, 18.866], [7.638, 4.179, 23.51], [5.896, 1.742, 20.21], [9.385, 5.328, 23.939], [7.659, 1.738, 18.207], [0.637, 4.177, 23.516], [2.351, 2.111, 20.037], [5.885, 2.888, 23.882], [4.34, 2.049, 18.14], [0.637, 0.394, 22.122], [0.638, 5.643, 22.123], [2.385, 2.888, 23.887], [9.388, 6.762, 22.41], [4.128, 8.173, 21.927], [9.404, 1.752, 20.224], [4.135, 5.647, 22.122], [7.62, 6.91, 18.312], [2.154, 4.032, 16.263], [5.422, 0.106, 16.46], [3.538, 0.631, 13.837], [3.478, 10.472, 12.244], [5.381, 5.02, 16.578], [2.692, 0.989, 16.356], [1.633, 7.808, 14.678], [0.387, 2.219, 17.907], [0.51, 3.478, 16.502], [7.421, 3.529, 15.567], [2.348, 9.197, 12.406], [2.821, 7.826, 13.378], [2.26, 6.668, 16.962], [10.007, 6.793, 13.326], [4.91, 2.552, 15.357], [0.947, 0.0, 14.444], [4.54, 8.186, 13.817], [4.25, 0.912, 15.408], [7.235, 8.622, 13.044]]}, "structure_after_r2SCAN": {"cell_angstrom": [10.5, 10.5, 29.0], "elements": "O O O O Si O O Si Si Si O O Si O O O O Si Si O O O O O Si Si O Si O O O O O Si Si Si O Si Si Si Si O O O O O O Si O O O O O O O O O O Si Si Si O O Si O O Si O O O Si O O O Hf O O Hf O O O Hf O O Hf O Hf Hf O O O O Hf Hf Hf O O O Hf Hf O O O O O O O Hf Hf Hf Hf O O Hf Hf O O O O Hf O O Hf Hf O Hf O Hf O O O Hf O O O O O O Hf O O O O O O O Al O O O O Al Ra O Al Ra Ra O Ra O Al O", "tags": "010010111110011101101110100110101000000001110010011010100001000001101110212112121222212221121112211222222211111112221111121121121212121222221211111111111111111111", "positions_angstrom": [[6.782, 2.084, 7.296], [8.306, 8.626, 10.584], [2.41, 1.189, 8.094], [6.141, 0.869, 5.056], [2.028, 5.018, 11.969], [6.708, 7.78, 6.325], [5.453, 7.566, 11.473], [10.254, 2.166, 10.676], [0.038, 5.07, 9.605], [5.542, 8.6, 12.683], [-0.275, 3.03, 14.846], [4.824, 8.987, 5.177], [7.979, 6.825, 6.743], [5.451, 2.282, 11.833], [4.692, 6.2, 9.541], [1.454, 5.067, 10.43], [10.348, 5.186, 7.978], [2.294, 0.568, 9.573], [8.472, 7.275, 9.682], [9.706, 1.882, 7.699], [1.177, 1.516, 10.318], [7.582, 10.487, 17.87], [9.772, 6.41, 10.176], [5.014, 4.557, 7.493], [6.058, 0.884, 11.26], [10.426, 5.354, 6.363], [1.465, 5.712, 5.911], [10.02, 3.587, 13.31], [2.025, 9.486, 9.187], [2.702, 5.34, 8.189], [9.91, 3.629, 10.056], [10.083, 3.88, 5.806], [10.115, 2.276, 12.303], [9.359, 0.531, 8.533], [7.016, 2.098, 5.683], [4.957, 0.007, 5.785], [5.346, 5.989, 5.235], [6.513, 0.741, 8.153], [1.21, 9.049, 7.817], [5.143, 7.518, 5.844], [9.977, 2.309, 6.152], [7.244, 6.287, 10.041], [7.509, 0.456, 11.819], [0.797, 4.55, 12.937], [9.336, 6.486, 5.867], [7.905, 10.429, 8.172], [3.514, 0.782, 10.564], [2.366, 6.455, 7.062], [0.948, 1.643, 5.817], [5.198, 10.111, 11.977], [6.07, 0.998, 9.67], [7.331, 5.355, 6.932], [2.499, 6.449, 12.449], [8.602, 1.874, 5.343], [4.224, 3.616, 9.782], [1.222, 7.476, 7.607], [6.362, 3.542, 5.283], [3.753, 7.246, 6.708], [2.174, 0.802, 6.497], [5.79, 6.221, 10.711], [5.979, 4.816, 6.213], [10.334, 9.829, 8.092], [5.356, 10.391, 7.382], [4.13, 4.898, 8.81], [1.809, 9.721, 6.469], [3.211, 3.889, 12.122], [4.617, 3.612, 11.367], [3.577, 0.885, 5.677], [9.267, 1.038, 10.06], [5.627, 4.879, 11.618], [8.209, 9.481, 12.01], [8.545, 7.534, 8.063], [7.388, 6.446, 21.824], [7.364, 5.152, 17.824], [2.136, 7.565, 22.121], [2.103, 8.271, 19.821], [8.703, 4.457, 13.238], [9.138, 2.313, 22.122], [9.143, 7.728, 20.002], [7.386, 8.972, 21.632], [9.089, 10.289, 19.852], [3.886, 4.981, 23.221], [3.878, 3.725, 21.638], [5.636, 8.938, 23.584], [2.136, 2.316, 22.122], [9.662, 5.438, 16.346], [5.638, 7.564, 22.116], [3.885, 10.23, 23.219], [2.139, 6.131, 23.651], [0.54, 10.798, 18.292], [3.422, 10.758, 18.643], [0.383, 8.971, 21.635], [7.405, 9.05, 19.435], [2.134, 1.55, 18.014], [4.077, 3.876, 19.581], [5.639, 6.13, 23.644], [0.384, 3.722, 21.64], [5.732, 10.237, 19.547], [5.753, 1.128, 18.066], [5.637, 2.314, 22.121], [9.137, 3.686, 23.592], [2.134, 8.938, 23.59], [5.636, 0.878, 23.647], [2.137, 0.88, 23.648], [3.886, 1.199, 21.829], [7.386, 3.722, 21.637], [5.678, 7.741, 20.02], [9.139, 6.377, 18.131], [7.346, 3.888, 19.438], [0.249, 3.996, 19.533], [4.039, 9.021, 19.483], [4.399, 8.042, 17.838], [9.569, 9.468, 12.776], [0.386, 10.227, 23.219], [7.387, 10.226, 23.218], [9.137, 0.876, 23.649], [5.713, 5.072, 19.734], [-0.254, 8.12, 17.756], [3.63, 5.312, 18.32], [9.109, 1.179, 18.434], [8.997, 5.02, 19.728], [7.387, 1.197, 21.83], [3.774, 4.268, 16.399], [5.656, 6.444, 18.127], [9.136, 8.935, 23.587], [0.208, 9.009, 19.446], [0.638, 5.615, 18.631], [7.388, 4.98, 23.217], [5.645, 2.505, 19.93], [9.135, 6.129, 23.646], [7.413, 2.464, 17.919], [0.387, 4.978, 23.224], [2.113, 2.864, 19.78], [5.635, 3.689, 23.589], [4.097, 2.78, 17.848], [0.387, 1.195, 21.829], [0.388, 6.444, 21.83], [2.135, 3.689, 23.594], [9.138, 7.563, 22.117], [3.878, 8.974, 21.635], [9.138, 2.505, 19.954], [3.885, 6.448, 21.83], [7.39, 7.638, 17.995], [1.892, 4.603, 15.999], [5.211, 0.755, 16.254], [3.423, 0.926, 13.668], [3.443, 10.618, 12.168], [5.164, 5.665, 16.274], [2.452, 1.548, 16.118], [1.502, 8.105, 14.516], [0.145, 2.912, 17.7], [0.257, 4.044, 16.225], [7.192, 3.943, 15.344], [2.3, 9.37, 12.233], [2.671, 8.003, 13.235], [2.088, 7.236, 16.865], [9.811, 6.954, 13.683], [4.61, 3.131, 15.056], [0.798, 0.264, 14.21], [4.398, 8.292, 13.727], [4.011, 1.476, 15.186], [7.126, 8.683, 13.028]]}, "run_times": ["melt and quench of 2 cells with the learned potential PET-MAD, 64 runs (162 atoms): 1,942 to 4,843 s each on 4 vCPUs (AMD EPYC, Intel Xeon).", "r²SCAN relaxation, 128 runs (162 atoms): 213 to 3,487 s each on 16 vCPUs (AMD EPYC, Intel Xeon).", "HSE06 single point, 4 runs (162 atoms): 489 to 642 s each on 16 vCPUs (AMD EPYC)."]}